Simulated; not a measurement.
{"formula": "FrZnF4", "space_group": "I4/mcm", "property": "orbital make-up of the electronic states", "method": {"name": "r²SCAN, with Löwdin's projections of the states", "program": "our DFT code", "known_error": "In our tests on 61 crystals, our DFT code and VASP agreed within 0.05 eV on a centre and 1 point on a share nine times in ten, but another choice of orbitals often changes a share by 10 to 60% of itself, and typically moves a centre by 0.1 eV, or by 0.3 for an early metal's d and 0.7 for a metal's p."}, "notes": ["Our DFT code projects the states on free atoms' orbitals, made orthogonal by Löwdin's method, and our own script averages over energy, so counts and shares are approximate.", "A shell's centre is the mean energy of the middle 80% of its filled states, over all its element's atoms, and its marks are the means around their 10% and 90% points. Its count includes its share of the bonds, so a formally empty shell has one too.", "What a shell has below the lowest energy that is counted, as in the 2s bands of N, O and F, is left out, so its count can be short.", "In our tests against measurement (in arXiv:1505.05245 and arXiv:2007.11150), r²SCAN put the d states of Zn and Cd 1.6 to 3.2 eV too high.", "Energies are from the valence-band top, and states are counted down to −12 eV, or −17 for Zn 3d. A shell may have gaps between its marks, so its centre is a mean and needn't be a level. Weight in a distant band can pull a mark far out, and the centre too.", "The shares of the highest filled and the lowest empty state are means over any states that are degenerate with them. Those within 0.3 eV can differ, since a flatter band nearby can outweigh that state.", "The rest of the states lies in shells that aren't named, such as most elements' outer s, or in no orbital, as between the atoms. Most metals' empty p shells aren't projected on, so their neighbours' counts and shares take in part of that weight.", "The values leave out spin–orbit coupling.", "The remaining notes are on the crystal's structure and ground state.", "Nearly all the compounds of Fr from which the hull is built are copies of like elements' compounds, so a missing competing phase is likelier than usual.", "r²SCAN can choose the wrong magnetic order, or give one to a crystal that really has none."], "caution": "The crystal's structure or ground state is in some doubt; see the notes after the results.", "values": {"filled_shells": {"Zn 3d": {"electrons_per_atom": 9.6, "centre_eV": -4.53, "lower_mark_eV": -5.5, "upper_mark_eV": -1.9}, "F 2p": {"electrons_per_atom": 5.7, "centre_eV": -1.46, "lower_mark_eV": -4.3, "upper_mark_eV": -0.4}}, "shares_within_0.3_eV_of_the_valence_band_top_percent": {"F 2p": 83, "Zn 3d": 13, "the rest": 4}, "shares_within_0.3_eV_of_the_conduction_band_bottom_percent": {"F 2p": 71, "Zn 3d": 27, "the rest": 2}, "shares_of_the_highest_filled_state_percent": {"F 2p": 75, "Zn 3d": 24, "the rest": 1}, "shares_of_the_lowest_empty_state_percent": {"F 2p": 71, "Zn 3d": 26, "the rest": 2}}, "structure": {"cell": {"a": 5.698, "c": 12.566}, "sites": [["Fr", "4a", 0, 0, 0.25], ["Zn", "4d", 0, 0.5, 0], ["F", "8g", 0, 0.5, 0.1459], ["F", "8h", 0.2347, 0.7347, 0]], "relaxed_in": "r²SCAN", "starting_structure": "a guess, made by putting other elements into another crystal's structure, with its cell estimated from like compounds, by learned potentials and a fit to DFT's volumes"}, "ground_state": {"method": "r²SCAN", "program": "our DFT code", "energy_above_hull_meV_per_atom": 0, "magnetic_order": "antiferromagnetic"}, "notes_on_the_results": {"notes": ["The remaining notes are on the crystal's structure and ground state.", "The crystal's relaxation began in space group C2/c with 12 atoms in the primitive cell, and ended within 0.03 Å of the higher symmetry of space group I4/mcm.", "Where a spin is spread over several atoms, as here, the gap in r²SCAN was typically about half of HSE06's in our tests."]}, "run_times": {"this_property": ["Our DFT code, r²SCAN single point with density of states (24 atoms, 75 k-points, 500-point k-mesh for the density of states, spin-polarised): 2.2 min on 16 vCPUs (Intel Xeon)."]}}